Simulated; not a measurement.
{"formula": "CaPd15Bi4", "space_group": "P4/mmm", "property": "electric field gradients and quadrupole couplings", "method": {"name": "r²SCAN", "program": "dft", "known_error": "In our tests on 74 crystals, 83 quadrupole couplings of various elements lay typically 10% from the measured ones, and within 25% four times in five, though small ones can be far off."}, "notes": ["Spin–orbit coupling is left out, which can move the gradients at and beside Bi. In our tests it moved some heavy elements' by next to nothing, and Bi's in Bi₂Se₃ by over half."], "caution": "Some of these results are doubtful; see the notes after them.", "structure": {"cell": {"a": 4.108, "c": 20.386}, "sites": [["Ca", "1a", 0, 0, 0], ["Pd", "1c", 0.5, 0.5, 0], ["Pd", "2e", 0, 0.5, 0.5], ["Pd", "2h", 0.5, 0.5, 0.2041], ["Pd", "2h", 0.5, 0.5, 0.4009], ["Pd", "4i", 0, 0.5, 0.1016], ["Pd", "4i", 0, 0.5, 0.3004], ["Bi", "2g", 0, 0, 0.1956], ["Bi", "2g", 0, 0, 0.399]], "relaxed_in": "r²SCAN", "starting_structure": "a calculated one from the Alexandria database"}, "values": {"sites": null}, "ground_state": {"method": "r²SCAN", "program": "dft", "energy_above_hull_meV_per_atom": 18, "magnetic_order": "none"}, "notes_on_the_results": {"notes": ["The gradients are for atoms at rest. Vzz is the tensor's principal value of largest size, in 10²¹ V/m², and η its asymmetry. C_Q is the size of eQVzz/h, for ²⁰⁹Bi, which has spin 9/2 and Q = −422 mb (arXiv:2503.19488). A site's number counts its element's sites in the structure's order. None is given as a value, since a gradient at Bi didn't settle.", "At Bi1, Vzz = +1.03 along c and η = 0, so ²⁰⁹Bi has C_Q = 10.5 MHz and its highest NQR line at 1.75 MHz. A coarser mesh of k-points changes it by 10%.", "The gradient at Bi2 didn't settle, since its Vzz of about +2.43 changes by 0.96 on a coarser mesh of k-points.", "By Löwdin's projections, Bi1's p orbital along the axis of Vzz holds 1.00 electrons, and the two across it 1.00 each on average. These counts move charge from anions to cations, so they compare only between sites with like neighbours, and to about 0.03 electron. In our tests an imbalance of under 0.2 electron followed the gradient poorly.", "Vzz at other sites: Ca +0.80, Pd1 −6.83, Pd2 −7.80, Pd3 −8.47, Pd4 −7.62, Pd5 −8.31, Pd6 −8.19.", "At another element's site that isn't called unsure, a coarser mesh of k-points may change the gradient by up to a quarter, or by 0.04 × 10²¹ V/m² where it is small."]}, "run_times": {"this_property": ["r²SCAN single point with electric field gradients, 2 runs (20 atoms, 800 eV cutoff): 70 s (288 k-points) and 1.9 min (576 k-points) on 16 vCPUs (Intel Xeon).", "r²SCAN single point (20 atoms, 676 k-points): 56 s on 16 vCPUs (Intel Xeon).", "Together these used 65 vCPU-minutes."]}}